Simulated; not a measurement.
{"formula": "Y5Ru2In", "space_group": "I4/mcm", "property": "magnetic moments under pressure", "method": {"name": "r²SCAN, from cells of slightly less and more volume with the shape and atoms relaxed, at 0 K", "program": "dft", "known_error": "In our tests of r²SCAN on three strongly magnetic metals, the net moment's fall with pressure was within 12% of the measured one in two of them, but three times too small in YFe₂, and in 29 crystals whose d ln m/d ln V was 1 or more, another meta-GGA found no magnetic order in half, and typically differed by a factor of two in the rest."}, "caution": "Some of these results are doubtful; see the notes after them.", "values": {"log_moment_slope_with_log_volume": null, "hydrostatic_bulk_modulus_GPa": 58.6}, "structure": {"cell": {"a": 7.704, "c": 13.772}, "sites": [["Y", "4c", 0, 0, 0], ["Y", "16l", 0.1615, 0.6615, 0.1321], ["Ru", "8h", 0.3604, 0.8604, 0], ["In", "4a", 0, 0, 0.25]], "relaxed_in": "r²SCAN", "starting_structure": "a calculated one from the Alexandria database"}, "ground_state": {"method": "r²SCAN", "program": "dft", "energy_above_hull_meV_per_atom": 2, "magnetic_order": "ferromagnetic", "kind_of_order_is_decided_in_this_method": false}, "notes_on_the_results": {"notes": ["With 2% less and more volume (steps of 0.02 in ln V), and the shape and atoms relaxed, in the same magnetic order, the pressure changes by +1.22 and −1.12 GPa, which is a bulk modulus of 58.6 GPa. Each 1% of volume changes a by 0.19% and c by 0.62%.", "The integral of the spin density's size, which is 0.08 μB per atom, changes by +0.86% when squeezed and by −2.19% when stretched. Those make no single slope, as where the spin state changes. The squeezed side alone gives a d ln m/d ln V of −0.43 and the stretched side −1.09, and neither counts as a result.", "The remaining notes are on the crystal's structure and ground state.", "DFT often gives a metal weak moments that the real one lacks, so this one's may not be real."]}, "run_times": {"this_property": ["r²SCAN relaxation in a fixed cell, 5 runs (16 atoms, 245 k-points, spin-polarised): from 30 s (2 steps) to 4.1 min (4 steps) on 16 vCPUs, summing to 8.9 min."]}}